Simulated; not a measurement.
{"formula": "K2UPuS6", "space_group": "P2_1/c", "property": "relaxed structure and formation energy", "method": {"name": "r²SCAN+rVV10", "program": "dft", "known_error": "On compounds of Pa to Cm in our tests, with or without rVV10, it missed over 50 measured formation enthalpies by 0.07 to 0.08 eV per atom and 147 volumes by 2.2% on average."}, "notes": ["A learned potential took the relaxation's first steps, and DFT finished it. No distortion of lower symmetry was looked for, except any that an order of spins or orbitals brings, so the crystal may be unstable against one.", "The values with spin–orbit coupling rest on a further run, with no atom moved and the spins started along c. All the others leave it out. With Pa to Cm we haven't tested the coupling's effect on the formation energy against measurement, and it can differ much between functionals and between programs.", "The hull is built from a list of measured and predicted phases of these elements, in the same method. Most of those were relaxed by a learned potential and then loosely by DFT, which in a few left the potential's cell as it was.", "In our tests the cohesive energies of Th to Cm missed by up to 1 eV per atom.", "The density takes Pu's mass number as 244.", "A label such as S1 counts that element's sites, in the structure's order.", "The formation energy is relative to bcc K, α-U, distorted δ-Pu (not its usual form, antiferromagnetic in r²SCAN+rVV10, unlike the real metal) and orthorhombic S₈.", "Our list of phases has no other structure of this formula, so none was compared.", "A partly filled 5f shell has several states in r²SCAN, and a calculation can end in one that is up to 0.1 eV per atom above the lowest, with another gap and another ranking of the magnetic orders.", "The moments on plutonium are the spins alone, without the orbital moment, which opposes the spin and is usually as large or larger. The real moments on plutonium, and their order, may be quite different, or they may vanish.", "Uranium and plutonium have no stable isotopes, so this crystal is radioactive.", "r²SCAN+rVV10 can choose the wrong magnetic order, or give one to a crystal that really has none."], "structure": {"cell": {"a": 7.131, "b": 7.274, "c": 12.471, "beta": 124.83}, "sites": [["K", "4e", 0.2405, 0.0396, 0.75], ["U", "2a", 0, 0, 0], ["Pu", "2d", 0.5, 0, 0.5], ["S", "4e", 0.1714, 0.2162, 0.4673], ["S", "4e", 0.2557, 0.703, 0.47], ["S", "4e", 0.3056, 0.011, 0.2442]], "relaxed_in": "r²SCAN+rVV10", "before_relaxation": {"source": "a calculated one from the Alexandria database", "space_group": "P2_1/c", "cell": {"a": 7.306, "b": 7.307, "c": 12.662, "beta": 125.21}, "sites": [["K", "4e", 0.2487, 0.0111, 0.75], ["U", "2a", 0, 0, 0], ["Pu", "2d", 0.5, 0, 0.5], ["S", "4e", 0.2083, 0.2336, 0.4834], ["S", "4e", 0.2496, 0.7251, 0.4835], ["S", "4e", 0.2782, 0.0027, 0.2457]]}}, "values": {"formation_energy_eV_per_atom": -1.537, "energy_above_hull_meV_per_atom": 93, "cohesive_energy_eV_per_atom": 4.54, "band_gap_eV": 0.52, "gap_is_direct": true, "least_direct_gap_eV": 0.52, "density_g_per_cm3": 4.71, "volume_Å3_per_atom": 26.55, "magnetic_order": "ferromagnetic", "kind_of_order_is_decided_in_this_method": true, "net_moment_μB_per_formula_unit": 4.0, "formation_energy_with_spin_orbit_eV_per_atom": -1.564, "band_gap_with_spin_orbit_eV": 0.48, "dimensions_of_bonding": 3, "is_polar": false, "nearest_neighbours_Å": {"U–S": 2.53, "Pu–S": 2.65, "K–S": 3.21}, "neighbours": {"K": "10 S at 3.21 to 4.04 Å [2 more S at 4.32 Å]", "U": "6 S (2 at 2.53, 2 at 2.54 and 2 at 2.55 Å) [US₆ octahedron]", "Pu": "6 S (2 at 2.65 and 4 at 2.66 Å) [PuS₆ octahedron]", "S1": "1 U at 2.55 Å, 1 Pu at 2.65 Å and 3 K (1 at 3.22, 1 at 3.50 and 1 at 3.51 Å)", "S2": "1 U at 2.53 Å, 1 Pu at 2.66 Å and 3 K (1 at 3.21, 1 at 3.49 and 1 at 3.53 Å)", "S3": "1 U at 2.54 Å, 1 Pu at 2.66 Å and 4 K (2 at 3.22 to 3.31 and 2 at 3.95 to 4.04 Å)"}, "lowest_mixture_of_other_formulas": [{"formula": "KPu2S6", "space_group": "Immm", "share_of_atoms": 0.45, "formation_energy_eV_per_atom": -1.563, "structure_is_by_analogy": true}, {"formula": "KU2S5", "space_group": "Immm", "share_of_atoms": 0.2, "formation_energy_eV_per_atom": -1.687, "structure_is_from": "Alexandria"}, {"formula": "K3US4", "space_group": "P2/c", "share_of_atoms": 0.2, "formation_energy_eV_per_atom": -1.636, "structure_is_from": "Alexandria"}, {"formula": "K2US3", "space_group": "C2/m", "share_of_atoms": 0.15, "formation_energy_eV_per_atom": -1.746, "structure_is_by_analogy": true}], "energy_above_that_mixture_meV_per_atom": 93}, "notes_on_the_results": {"notes": ["Through its 6 S, U shares corners with 6 Pu. Through its 6 S, Pu shares corners with 6 U. That count leaves out K.", "The band gap is direct, at Γ. Both edges of the gap belong to the majority spin. r²SCAN puts the filled 5f levels of plutonium too high and the empty ones too low, so the real gap may be much wider than r²SCAN's.", "Spin–orbit coupling changes the gap by at most a third, and on average narrows the direct gaps by under a third of the least one, so the bands are taken not to be inverted by it."]}, "run_times": {"relaxation_and_ground_state": ["The learned potential PET-OMat, first guess at the structure, which DFT may not use (20 atoms): 9 s on 4 vCPUs (AMD EPYC).", "r²SCAN+rVV10 single point, 17 runs (spin-polarised): from 25 s (20 atoms, 36 k-points, light settings) to 9.1 min (40 atoms, 36 k-points) on 16 vCPUs, summing to 49 min.", "r²SCAN+rVV10 relaxation (20 atoms, 36 k-points, spin-polarised, 8 steps): 6.8 min on 16 vCPUs (Intel Xeon).", "r²SCAN+rVV10 single point with band energies, 3 runs (20 atoms, spin-polarised): from 80 s (24 k-points, bands at 16 k-points) to 3.7 min (72 k-points, bands at 91 k-points) on 16 vCPUs, summing to 6.5 min.", "r²SCAN+rVV10+SOC single point with band energies, 2 runs (20 atoms, 24 k-points): 39 min (bands at 16 k-points) and 66 min (with a search for the band edges over many further k-points) on 16 vCPUs (Intel Xeon).", "Together these used 45 vCPU-hours."]}}